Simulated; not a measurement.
{"step": "cyclo[C(CHCH3)CHCHCHCH]* → cyclo[C(CHCH2)CHCHCHCH]* + H*", "face": "Ir(111)", "about": "Part of a network of reactions for the thermal atomic layer deposition of Ir on itself. The slab was cut from the crystal at rev-vdW-DF2's lattice (a = 3.859 Å), and is 11.1 Å thick, with its lowest 67% of atoms held. In rev-vdW-DF2's tests of this slab with Cl, CO and an adatom, a finer k-mesh than the energies' moved an energy of adsorption by up to 0.02 eV (1.0%), a wider cell (where the site was the same) by 0.05 eV (2.3%), and more held layers by 0.06 eV (2.9%), where the percentages are of those energies' mean size.", "method": "Plane-wave PAW DFT in our DFT code. rev-vdW-DF2 made the structures and vibrations, from starts that learned potentials proposed, and r²SCAN+rVV10, optB88-vdW and RPBE are single points on those structures. optB88-vdW is close kin to rev-vdW-DF2, so their agreement shows little, and RPBE has no dispersion, so it binds large fragments too weakly. A star marks what is adsorbed. Each fragment is alone in its cell on a clean face, where a film that grows is crowded and rough. Energies are electronic, with no zero-point energy unless they say so. The slab is Ir96, with its lowest 64 atoms held, in a cell of 1.03 nm² by 27.5 Å, with a dipole correction. Its k-mesh is 2×2 shifted for structures and 3×3 shifted for energies, which are extrapolated from a Gaussian smearing of 0.2 eV. Each energy had a search for lower electronic states. rev-vdW-DF2's also tested for a magnet, and the other methods have spin only where it found one. Wavenumbers are with the slab held still, so by the reduced mass the stretch of a bond to one of its atoms is too low, by up to about half where that atom is much the lighter. Reactants and products are each at their lowest found, and apart, from runs that aren't among those timed here. Free molecules and solids were relaxed in rev-vdW-DF2 too, in cells and meshes of their own, and each method has one cutoff for them and the slab. Atoms count as bonded within 1.22 times the sum of their covalent radii plus 0.1 Å, and hollows of different stacking aren't told apart.", "search": "The learned potential PET-MAD began 18 scans and 40 guesses with the bonds half made, and refined the lowest, which it also tried at 24 other places. Another learned potential climbed from 32 copies of the lowest tops. DFT tried 2 of the lowest paths, and a lower one may exist. Moves between sites and conformers are taken to be faster than the step. One calculator jumped between all these structures, which is the likely cause of any warning on its trajectory's energy.", "known_errors": ["Against 15 barriers of small molecules on Ru, Rh, Ir and NiAl, derived from measurements (three are those of functionals that match molecular beams, one of them RPBE), the mean absolute error was 0.41 eV (46% of the mean size) in rev-vdW-DF2, 0.50 (55%) in r²SCAN+rVV10, 0.35 (39%) in optB88-vdW and 0.16 (18%) in RPBE. On average rev-vdW-DF2 put the 7 from the gas 0.56 eV (77%) too low, the 5 splittings on the surface 0.29 eV (31%) too low and the 3 recombinations 0.28 eV (22%) too high. In rev-vdW-DF2, 29 differences between them of over 0.2 eV (0.87 on average) were 58% off, and 86% had the right sign. So rev-vdW-DF2 missed our pass mark (0.2 eV and 25%, with differences under 50% off and 85% right in sign). RPBE met it. Trends between faces are barely tested. No measured case had a halogen, a precursor or a large ligand, or was on Mo or a silicide.", "A random 162 steps were searched again on PET-MAD alone, about three times as hard and from another seed. In rev-vdW-DF2 its top was over 0.1 eV lower (about 14% of a typical barrier) in 24, and that much higher in 11. Only 10 of the lower ones were converged saddles that lead to the products, and those were at most 0.5 eV lower.", "As a test of the program alone, VASP made r²SCAN+rVV10 single points on the same structures for 1099 steps of smaller fragments without spin. Its barriers differed from our DFT code's by a mean 0.004 eV (0.6% of their mean size), and by at most 0.03."], "outcome": "The top is a saddle that was converged on DFT's forces, with a negative curvature along its mode. DFT relaxations from its two sides gave the structures before and after it. Those could stop at 0.05 eV/Å, so either may be a shelf and no true minimum.", "top_above_the_reactants_eV": {"rev-vdW-DF2": 0.69, "r²SCAN+rVV10": 0.67, "optB88-vdW": 0.81, "RPBE": 0.87, "range": "0.20 eV, 26% of their mean size (0.14 eV without RPBE)"}, "top_above_the_free_molecule_eV": {"rev-vdW-DF2": -2.99, "r²SCAN+rVV10": -3.59, "optB88-vdW": -2.68, "RPBE": -0.8, "range": "2.79 eV, 111% of their mean size (0.91 eV without RPBE)", "signs": "agree"}, "reaction_energy_eV": {"rev-vdW-DF2": -0.11, "r²SCAN+rVV10": -0.17, "optB88-vdW": -0.03, "RPBE": 0.09, "range": "0.26 eV, of values near zero (0.14 eV without RPBE)", "signs": "differ, but only by RPBE's"}, "rates": {"about": "By transition-state theory, at kT/h over the highest in free energy of the top and the two sides, with no tunnelling, diffusion or count of equivalent paths. Where two fragments meet, a constant is per site, and is to be multiplied by both coverages. The adsorbate's atoms vibrate harmonically on a rigid slab, with imaginary modes and those under 50 cm⁻¹ raised to that, which understates the entropy of what is loosely bound.", "°C": [200, 300, 400], "forward": {"rev-vdW-DF2_zero_point_change_to_the_top_eV": -0.14, "rev-vdW-DF2_prefactor_over_the_top_at_300_°C_per_s": "3.3e+12", "log10_rate_constant_per_s": {"rev-vdW-DF2": [6.5, 7.6, 8.4], "r²SCAN+rVV10": [6.8, 7.9, 8.6], "optB88-vdW": [5.4, 6.7, 7.6], "RPBE": [4.6, 6.1, 7.1], "range": [2.2, 1.8, 1.5], "range_without_RPBE": [1.4, 1.2, 1.0]}}, "backward": {"rev-vdW-DF2_zero_point_change_to_the_top_eV": -0.02, "rev-vdW-DF2_prefactor_over_the_top_at_300_°C_per_s": "8.7e+12", "log10_rate_constant_per_s": {"rev-vdW-DF2": [4.5, 6.0, 7.1], "r²SCAN+rVV10": [4.2, 5.8, 6.9], "optB88-vdW": [4.2, 5.7, 6.8], "RPBE": [4.7, 6.2, 7.2], "range": [0.5, 0.5, 0.4], "range_without_RPBE": [0.3, 0.3, 0.3]}}, "from_the_gas": {"about": "Of an ideal gas that is trapped at every collision, and then either leaves or takes this step, on 15 sites a nm².", "collisions_per_site_and_s_at_10_Pa": [8400.0, 7600.0, 7100.0], "log10_chance_per_collision": {"rev-vdW-DF2": [0.0, 0.0, 0.0], "r²SCAN+rVV10": [0.0, 0.0, 0.0], "optB88-vdW": [0.0, 0.0, 0.0], "RPBE": [0.0, -0.1, -0.6], "range": [0.0, 0.1, 0.6], "range_without_RPBE": [0.0, 0.0, 0.0]}}}, "in_rev-vdW-DF2": {"apart": {"cyclo[C(CHCH3)CHCHCHCH]*": "C to 1 Ir (×5)", "cyclo[C(CHCH2)CHCHCHCH]*": "C to 1 Ir (×7)", "H*": "H to 1 Ir"}, "along_the_path": {"before": {"eV_against_the_top_on_the_structures_mesh": -0.71, "parting_C1–H4_Å": 1.1, "bonded": "C to 1 Ir (×5)"}, "top": {"eV_against_the_top_on_the_structures_mesh": 0.0, "parting_C1–H4_Å": 1.48, "bonded": "C to 1 Ir (×7); H to 1 Ir"}, "after": {"eV_against_the_top_on_the_structures_mesh": -0.59, "parting_C1–H4_Å": 2.47, "bonded": "C to 1 Ir (×7); H to 2 Ir"}}, "at_the_top": {"bonds_to_the_slab_Å": {"C1–Ir(s)": [2.32], "H4–Ir(s)": [1.63], "C5–Ir(s)": [2.15], "C7–Ir(s)": [2.38], "C8–Ir(s)": [2.12], "C10–Ir(s)": [2.25], "C12–Ir(s)": [2.22], "C14–Ir(s)": [2.17]}, "own_bonds_Å": {"C1–C5": 1.51, "C5–C7": 1.47, "C7–C8": 1.49, "C8–C10": 1.49, "C10–C12": 1.43, "C7–C14": 1.45, "C12–C14": 1.49}, "bader_charge_e": -0.14, "bader_charges_e": {"C1": -0.09, "C5": -0.06, "C7": -0.06, "C8": -0.09, "C10": -0.08, "C12": -0.08, "C14": -0.1}, "work_function_eV": {"clean": 5.75, "with_it": 4.29}, "d_band_centre_of_the_bonded_atoms_when_clean_eV": -2.13, "largest_move_of_a_slab_atom_Å": 0.22, "wavenumbers_cm-1": "751i 125 154 173 250 269 341 370 399 423 487 579 595 614 646 751 800 814 817 852 855 894 906 945 954 978 1039 1096 1119 1155 1185 1237 1268 1302 1335 1377 1399 2075 2888 2960 3030 3040 3075 3091 3102", "structure_Å": "C1 0.00 0.00 2.34; H2 -0.91 0.56 2.59; H3 0.74 0.15 3.15; H4 0.92 0.96 1.69; C5 -0.28 -1.47 2.11; H6 -1.12 -1.84 2.72; C7 0.89 -2.36 2.10; C8 0.81 -3.84 2.09; H9 0.02 -4.32 2.68; C10 2.21 -4.33 2.22; H11 2.44 -5.31 2.65; C12 3.11 -3.21 2.25; H13 4.09 -3.22 2.72; C14 2.28 -1.97 2.15; H15 2.64 -1.03 2.58; Ir(s) 0.44 0.65 0.16; Ir(s) -0.92 -1.70 0.07; Ir(s) 1.89 -1.72 0.04; Ir(s) 0.43 -4.12 0.02; Ir(s) 3.20 -4.11 0.22"}}, "notes": ["No barrier was sought between the gas and its adsorbed state."], "run_times": ["a search for a fragment's poses with the learned potential PET-MAD (111 atoms): 882 s on 16 vCPUs (AMD EPYC).", "a search for a step's saddles with the learned potential PET-MAD (111 atoms): 1,130 s on 16 vCPUs (AMD EPYC).", "rev-vdW-DF2 search for a saddle and its ends in our DFT code, with the learned potential PET-MAD choosing the steps (111 atoms): 1,024 s on 16 vCPUs (AMD EPYC).", "rev-vdW-DF2 relaxation of a slab in our DFT code (96 atoms): 58 s on 16 vCPUs (AMD EPYC).", "rev-vdW-DF2 single point on a slab in our DFT code, with a search for lower electronic states, 3 runs (96 to 111 atoms): 30 to 677 s each on 16 vCPUs (AMD EPYC).", "r²SCAN+rVV10 single point on a slab in our DFT code, with a search for lower electronic states, 2 runs (96 to 111 atoms): 206 to 317 s each on 16 vCPUs (AMD EPYC).", "optB88-vdW single point on a slab in our DFT code, with a search for lower electronic states, 2 runs (96 to 111 atoms): 52 to 87 s each on 16 vCPUs (AMD EPYC).", "RPBE single point on a slab in our DFT code, with a search for lower electronic states, 2 runs (96 to 111 atoms): 39 to 91 s each on 16 vCPUs (AMD EPYC).", "searches for saddles and their ends with a learned potential, and not DFT (111 atoms): 14 s on one shared H100.", "rev-vdW-DF2 force constants of an adsorbate by finite differences in our DFT code, 3 runs (111 atoms): 827 to 984 s each on 16 vCPUs (AMD EPYC)."]}